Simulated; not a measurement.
{"formula": "SmHP4O12", "space_group": "P-1", "property": "refractive index and optical absorption", "method": {"name": "r²SCAN by independent particles, moved to HSE06's gap, without excitons, local fields, phonons or spin–orbit coupling", "program": "our DFT code"}, "notes": ["The 4f electrons of Sm are held in the core, so every transition from or to them is missing, and the real crystal can absorb light below these onsets.", "The onsets share the error of HSE06's gap. In our tests on 19 crystals other than halides to which it gave over 6 eV, HSE06 missed the measured gap, mostly an edge of absorption, by 0.65 eV on average, and was usually too narrow.", "The remaining notes are on the crystal's structure and ground state.", "Sm is calculated as trivalent, with its 4f electrons held in the core, so their moment and levels are left out. Its PAW file is pslibrary's, regenerated with an added f projector that was set by agreement with VASP.", "Sm's empty 4f level may really lie below the conduction band, and narrow the gap.", "The gap in r²SCAN is usually too narrow, unless a real 4f level lies inside it."], "structure": {"cell": {"a": 7.167, "b": 8.609, "c": 8.88, "alpha": 99.06, "beta": 112.3, "gamma": 106.53}, "sites": [["Sm", "2i", 0.0925, 0.2651, 0.2592], ["H", "2i", 0.4909, 0.8611, 0.7508], ["P", "2i", 0.0714, 0.3799, 0.6569], ["P", "2i", 0.2089, 0.1874, 0.8936], ["P", "2i", 0.3872, 0.7132, 0.4198], ["P", "2i", 0.4249, 0.8706, 0.1522], ["O", "2i", 0.055, 0.0222, 0.7619], ["O", "2i", 0.0979, 0.5616, 0.6972], ["O", "2i", 0.1614, 0.3435, 0.8373], ["O", "2i", 0.1665, 0.3149, 0.5505], ["O", "2i", 0.1818, 0.742, 0.4304], ["O", "2i", 0.1937, 0.8024, 0.0262], ["O", "2i", 0.2364, 0.2116, 0.0706], ["O", "2i", 0.3219, 0.5416, 0.3058], ["O", "2i", 0.4387, 0.2304, 0.4011], ["O", "2i", 0.4449, 0.9387, 0.8116], ["O", "2i", 0.4487, 0.2276, 0.9039], ["O", "2i", 0.4605, 0.8559, 0.3349]], "relaxed_in": "r²SCAN", "starting_structure": "a calculated one from the Materials Project"}, "values": {"refractive_index_at_long_wavelengths": 1.59, "electronic_permittivity": 2.52, "refractive_index_at_589_nm": 1.6, "refractive_index_at_589_nm_by_polarisation": {"at 51° from c": 1.59, "at 46° from a": 1.59, "at 47° from c": 1.62}, "birefringence_at_long_wavelengths": 0.037, "birefringence_at_589_nm": 0.038, "abbe_number": 79, "onset_of_direct_absorption_at_1_per_μm_eV": 8.47, "onset_above_band_gap_eV": 0.56, "onset_of_direct_absorption_at_10_per_μm_eV": 8.66, "direct_absorption_at_589_nm_per_μm": 0, "efficiency_of_an_ideal_solar_cell_0.5_μm_thick_by_direct_absorption_percent": 0.0}, "ground_state": {"method": "r²SCAN", "program": "our DFT code", "energy_above_hull_meV_per_atom": 0, "magnetic_order_without_4f_moments": "none"}, "notes_on_the_results": {"notes": ["Every transition is moved up by 1.18 eV, which makes the least direct gap 7.98 eV, as in HSE06. The band gap in HSE06 is 7.91 eV, and without phonons nothing is absorbed between the two.", "The transition across r²SCAN's least direct gap, at Γ, is forbidden or nearly so: its Kane energy 2|p|²/m is under 0.01 eV. The first transition at that point whose mean Kane energy is 1 eV or more lies 0.89 eV higher.", "Direct absorption that is under 1 per μm, but can still matter in a thick piece, begins at the least direct gap of 7.98 eV.", "Some polarisation reaches 1 per μm at 8.27 eV, and at 8.56 eV all of them do, a spread of 0.29 eV. The first polarisation lies nearly perpendicular to the ab plane and the last at 28° from b, 79° apart.", "Up to 15 eV, the mean ε₂, smoothed, has peaks of 1.2 at 9.0 eV and 3.4 at 11.8 eV."], "on_the_method": {"known_error": "We have no test with 4f electrons held in the core, and in our tests on 54 other crystals with direct gaps over 1.2 eV, it missed the refractive index measured below the gap by 3% on average."}}, "run_times": {"this_property": ["Our DFT code, HSE06 single point with band energies (36 atoms, 12 k-points, bands at 6 k-points): 5.5 min on 16 vCPUs (AMD EPYC).", "Our DFT code, r²SCAN single point with independent-particle optics, 2 runs (36 atoms, 36 k-points): 27 s (1 k-point for the optics, 87 empty bands) and 5.7 min (126 empty bands) on 16 vCPUs (AMD EPYC).", "Together these used 3.1 vCPU-hours."]}}